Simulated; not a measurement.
{"formula": "Cs3Li2NpBr9", "space_group": "P-3m1", "property": "relaxed structure and formation energy", "method": {"name": "r²SCAN+rVV10", "program": "dft", "known_error": "On compounds of Pa to Cm in our tests, with or without rVV10, it missed over 50 measured formation enthalpies by 0.07 to 0.08 eV per atom and 147 volumes by 2.2% on average."}, "notes": ["A learned potential took the relaxation's first steps, and DFT finished it. No distortion of lower symmetry was looked for, except any that an order of spins or orbitals brings, so the crystal may be unstable against one.", "The values with spin–orbit coupling rest on a further run, with no atom moved and the spins started along c. All the others leave it out. With Pa to Cm we haven't tested the coupling's effect on the formation energy against measurement, and it can differ much between functionals and between programs.", "The hull is built from a list of measured and predicted phases of these elements, in the same method. Most of those were relaxed by a learned potential and then loosely by DFT, which in a few left the potential's cell as it was.", "In our tests the cohesive energies of Th to Cm missed by up to 1 eV per atom.", "A label such as Cs1 counts that element's sites, in the structure's order.", "The formation energy is relative to bcc Cs, bcc Li, α-Np and solid Br₂.", "Our list of phases has no other structure of this formula, so none was compared.", "A partly filled 5f shell has several states in r²SCAN, and a calculation can end in one that is up to 0.1 eV per atom above the lowest, with another gap and another ranking of the magnetic orders.", "The moments on neptunium are the spins alone, without the orbital moment, which opposes the spin and is usually as large or larger. The real moments on neptunium, and their order, may be quite different, or they may vanish.", "Neptunium has no stable isotope, so this crystal is radioactive.", "Its gap is called direct or indirect in the zone of the magnetic cell, which is twice as large as the crystal's primitive cell and folds its bands. r²SCAN puts the filled 5f levels of neptunium too high and the empty ones too low, so the real gap may be much wider than r²SCAN's, as it was by 1.5 to 2 eV in our tests of three dioxides.", "r²SCAN+rVV10 can choose the wrong magnetic order, or give one to a crystal that really has none."], "caution": "Some of these results are doubtful; see the notes after them.", "values": {"formation_energy_eV_per_atom": -1.885, "energy_above_hull_meV_per_atom": 17, "cohesive_energy_eV_per_atom": 3.47, "band_gap_eV": 1.41, "gap_is_direct": false, "least_direct_gap_eV": 1.47, "density_g_per_cm3": 4.56, "volume_Å3_per_atom": 33.24, "magnetic_order": "antiferromagnetic", "kind_of_order_is_decided_in_this_method": false, "net_moment_μB_per_formula_unit": 0.0, "formation_energy_with_spin_orbit_eV_per_atom": -1.881, "band_gap_with_spin_orbit_eV": 1.32, "dimensions_of_bonding": 3, "is_polar": false, "nearest_neighbours_Å": {"Li–Br": 2.47, "Np–Br": 2.75, "Cs–Br": 3.7}, "neighbours": {"Cs1": "12 Br (6 at 3.87 and 6 at 3.93 Å) [CsBr₁₂ cuboctahedron]", "Cs2": "12 Br (3 at 3.70, 6 at 3.88 and 3 at 4.07 Å) and 1 Li at 4.00 Å [CsBr₁₂ cuboctahedron]", "Li": "6 Br (3 at 2.47 and 3 at 3.10 Å) [LiBr₆ octahedron, uneven bonds, angles 76 to 103°]", "Np": "6 Br at 2.75 Å [NpBr₆ octahedron]", "Br1": "2 Li at 2.47 Å (180° apart) and 4 Cs (2 at 3.70 and 2 at 3.87 Å)", "Br2": "1 Np at 2.75 Å, 1 Li at 3.10 Å and 4 Cs (2 at 3.88, 1 at 3.93 and 1 at 4.07 Å)"}, "lowest_mixture_of_other_formulas": [{"formula": "Cs2NpBr6", "space_group": "Fm-3m", "share_of_atoms": 0.6, "formation_energy_eV_per_atom": -1.94, "structure_is_from": "the Materials Project"}, {"formula": "Cs3Li2Br5", "space_group": "Imm2", "share_of_atoms": 0.222, "formation_energy_eV_per_atom": -1.931, "structure_is_from": "the Materials Project"}, {"formula": "LiBr", "space_group": "Fm-3m", "share_of_atoms": 0.178, "formation_energy_eV_per_atom": -1.736, "structure_is_from": "the Materials Project"}], "energy_above_that_mixture_meV_per_atom": 17}, "structure": {"cell": {"a": 7.749, "c": 9.589}, "sites": [["Cs", "1a", 0, 0, 0], ["Cs", "2d", "1/3", "2/3", 0.3077], ["Li", "2d", "1/3", "2/3", 0.8903], ["Np", "1b", 0, 0, 0.5], ["Br", "3e", 0.5, 0, 0], ["Br", "6i", 0.1684, 0.8316, 0.6641]], "relaxed_in": "r²SCAN+rVV10", "before_relaxation": {"source": "a calculated one from the Alexandria database", "space_group": "P-3m1", "cell": {"a": 7.988, "c": 10.02}, "sites": [["Cs", "1a", 0, 0, 0], ["Cs", "2d", "1/3", "2/3", 0.3051], ["Li", "2d", "1/3", "2/3", 0.9053], ["Np", "1b", 0, 0, 0.5], ["Br", "3e", 0.5, 0, 0], ["Br", "6i", 0.164, 0.836, 0.6593]]}}, "notes_on_the_results": {"notes": ["Through its 6 Br, Li shares corners with 3 Li (Li–Br–Li 180°) and 3 Np. Through its 6 Br, Np shares corners with 6 Li. That count leaves out Cs.", "The magnetic order is undecided, since the lowest states are too close to rank with confidence."]}, "run_times": {"relaxation_and_ground_state": ["The learned potential PET-OMat, first guess at the structure, which DFT may not use (15 atoms): 7 s on 4 vCPUs (AMD EPYC).", "r²SCAN+rVV10 single point, 2 runs (15 atoms, spin-polarised): 62 s (36 k-points, light settings) and 1.8 min (18 k-points) on 4 vCPUs.", "r²SCAN+rVV10 single point, 9 runs (spin-polarised): from 22 s (15 atoms, 72 k-points, light settings) to 3.2 min (30 atoms, 45 k-points) on 16 vCPUs, summing to 14 min.", "r²SCAN+rVV10 relaxation, 3 runs (spin-polarised): from 2.9 min (15 atoms, 18 k-points, 7 steps) to 5.0 min (15 atoms, 100 k-points, 9 steps) on 16 vCPUs (Intel Xeon), summing to 12 min.", "r²SCAN+rVV10 single point with band energies, 3 runs (30 atoms, spin-polarised): from 3.5 min (45 k-points, bands at 42 k-points) to 5.5 min (45 k-points, bands at 46 k-points) on 16 vCPUs (Intel Xeon), summing to 14 min.", "r²SCAN+rVV10+SOC single point with band energies (30 atoms, 9 k-points, bands at 8 k-points): 9.6 min on 16 vCPUs (Intel Xeon).", "Together these used 14 vCPU-hours."]}}